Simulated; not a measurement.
{"formula": "BaGd2O4", "space_group": "Fd-3m", "property": "dielectric response", "method": {"name": "r²SCAN finite displacements for the vibrations and the Born charges, by forces and Berry phases, and HSE06 perturbation theory for the electronic permittivity, at 0 K, in its magnetic order and averaged over that order's domains", "program": "dft", "known_error": "In our tests of this method on magnetic insulators in which HSE06 gave a value, most of them with a U, the electronic permittivity was typically 5% from the measured one (12 crystals, whose mean errors reached 10%), and the static one typically 7% (15, many measured at room temperature, whose mean errors reached 21%)."}, "notes": ["The indices and the reflectance, at normal incidence, hold well below the gap and above the vibrations, and the polarisability is by Clausius and Mossotti's relation.", "Tensors have x along a and y in the plane of a and b, and a Born tensor is that of the atom at its site's listed position, with a row for each direction of the field.", "The listed frequencies are harmonic, at Γ and transverse, with each degenerate set given once. Stability away from Γ wasn't calculated.", "The remaining notes are on the crystal's structure and ground state.", "The gap in r²SCAN is typically 20 to 30% too narrow, by our tests.", "r²SCAN can choose the wrong magnetic order, or give one to a crystal that really has none."], "caution": "Some of these results are doubtful; see the notes after them.", "values": {"static_permittivity": 17.0, "electronic_permittivity": 3.55, "ionic_permittivity": 13.4, "refractive_index": 1.89, "principal_refractive_indices": [1.885, 1.885, 1.885], "birefringence": 0.0, "reflectance_below_the_gap": 0.094, "electronic_polarisability_Å3_per_formula_unit": 14.1, "static_permittivity_tensor": [[17.0, 0, 0], [0, 17.0, 0], [0, 0, 17.0]], "electronic_permittivity_tensor": [[3.55, 0, 0], [0, 3.55, 0], [0, 0, 3.55]], "born_charges_e": [{"site": "Ba", "mean": 2.74}, {"site": "Gd", "mean": 3.76, "tensor": [[3.76, 0.69, 0.69], [0.69, 3.76, 0.69], [0.69, 0.69, 3.76]]}, {"site": "O", "mean": -2.56, "tensor": [[-2.56, -0.03, -0.03], [-0.03, -2.56, -0.03], [-0.03, -0.03, -2.56]]}], "infrared_active_frequencies_cm-1": [99, 178, 238, 366], "permittivity_that_each_adds": [0.15, 5.24, 6.69, 1.34], "other_optical_frequencies_cm-1": [79, 109, 132, 237, 238, 298, 329, 346, 368, 482, 486, 545], "highest_polar_longitudinal_frequency_cm-1": 531}, "structure": {"origin_choice": 2, "cell": {"a": 10.088}, "sites": [["Ba", "8a", 0.125, 0.125, 0.125], ["Gd", "16d", 0.5, 0.5, 0.5], ["O", "32e", 0.2698, 0.2698, 0.2698]], "relaxed_in": "r²SCAN", "starting_structure": "a calculated one from the Open Quantum Materials Database"}, "ground_state": {"method": "r²SCAN", "program": "dft", "energy_above_hull_meV_per_atom": 28, "magnetic_order": "antiferromagnetic"}, "notes_on_the_results": {"notes": ["Perturbation theory here doesn't take r²SCAN with spin, so the electronic permittivity is HSE06's, on the same structure. The field's k-mesh was a little too coarse. So HSE06's response is corrected by half of the change that PBEsol shows from that mesh to a converged one, since HSE06's electronic permittivity changed by about that share in our tests. Uncorrected, the mean electronic permittivity is 3.50.", "Of the 13.4 that the ions add to the mean permittivity, 6.69 comes from the vibration at 238 cm⁻¹ (kinetic energy 71% O and 26% Gd), 5.24 from that at 178 cm⁻¹ (68% Gd, 17% O and 14% Ba) and 1.34 from that at 366 cm⁻¹ (95% O). The lowest vibration that adds 0.1 or more is at 99 cm⁻¹ (55% Ba and 41% Gd), and adds 0.15. The polar vibrations' mean frequency, weighted by what each adds and taken over inverse squares, is 208 cm⁻¹.", "The lowest optical vibration's kinetic energy is 95% Gd, and the highest one's 100% O.", "The structure's symmetry forbids piezoelectricity.", "For comparison, the crystal was relaxed again and calculated wholly in PBEsol. Its volume there is 2.5% smaller. That gives a mean electronic permittivity of 4.24 and a static one of 18.2, with the lowest vibration at 77 cm⁻¹. That relaxation, and any run in PBEsol with phonons or Berry phases, count in this record's times, but not in its values.", "The remaining notes are on the crystal's structure and ground state.", "The crystal lies 28 meV per atom above another structure of this formula, one from the Materials Project in space group Pnma."]}, "run_times": {"this_property": ["r²SCAN finite-difference Γ-point phonons with their ground state (14 atoms, 4×4×4 k-mesh, spin-polarised): 7.1 min on 16 vCPUs (AMD EPYC).", "r²SCAN single point with Berry-phase polarisation, 5 runs (14 atoms, 4×4×4 k-mesh, spin-polarised): 83 s to 2.2 min each on 4 vCPUs (AMD EPYC), summing to 9.7 min.", "r²SCAN single point with Berry-phase polarisation, 4 runs (14 atoms, 4×4×4 k-mesh, spin-polarised): 66 to 78 s each on 16 vCPUs (AMD EPYC), summing to 4.7 min.", "HSE06 single point (14 atoms, 2×2×2 k-mesh, spin-polarised): 14 s on 16 vCPUs (AMD EPYC).", "HSE06 DFPT permittivity and Born charges with their ground state (14 atoms, 2×2×2 k-mesh, spin-polarised): 12 min on 16 vCPUs (AMD EPYC).", "PBEsol single point, 3 runs (14 atoms, spin-polarised): from 15 s (4×4×4 k-mesh) to 40 s (6×6×6 k-mesh) on 4 vCPUs (AMD EPYC), summing to 77 s.", "PBEsol single point with band energies, 3 runs (14 atoms, spin-polarised): from 11 s (6×6×6 k-mesh, bands at 8 k-points) to 18 s (6×6×6 k-mesh, bands at 51 k-points) on 16 vCPUs (AMD EPYC), summing to 46 s.", "PBEsol single point with band energies (14 atoms, 144 k-points, bands at 8 k-points, spin-polarised): 28 s on 4 vCPUs (AMD EPYC).", "PBEsol DFPT permittivity and Born charges with their ground state (14 atoms, 2×2×2 k-mesh, spin-polarised): 1.7 min on 4 vCPUs (AMD EPYC).", "PBEsol DFPT permittivity and Born charges with their ground state (14 atoms, 4×4×4 k-mesh, 4×4×4 k-mesh for the field's response in a reduced basis, spin-polarised): 2.0 min on 16 vCPUs (AMD EPYC).", "PBEsol relaxation (14 atoms, 4×4×4 k-mesh, spin-polarised, 5 steps): 11 s on 16 vCPUs (AMD EPYC).", "PBEsol DFPT Γ-point phonons, permittivity and Born charges with their ground state (14 atoms, 75 k-points, spin-polarised): 9.2 min on 16 vCPUs (AMD EPYC).", "Together these used 10 vCPU-hours."]}}